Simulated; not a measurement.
{"formula": "Ac2RuO5", "space_group": "I4/m", "property": "refractive index and optical absorption", "method": {"name": "r²SCAN by independent particles, moved to HSE06's gap, without excitons, local fields, phonons or spin–orbit coupling", "program": "dft", "known_error": "We have no test on magnets, and in our tests on 54 other crystals with direct gaps over 1.2 eV, it missed the refractive index measured below the gap by 3% on average."}, "notes": ["In a magnet one shift for all transitions is crude, and those within an ion's own shell, which colour many such crystals, are missing.", "Spin–orbit coupling, which is left out, may change the gap and this spectrum.", "The onsets share the error of HSE06's gap. In our one test on a magnet of a 4d or 5d metal HSE06's gap was about 2 eV wider than the measured one, and in 44 magnetic insulators of 3d metals it missed by 0.7 eV on average.", "The remaining notes are on the crystal's structure and ground state.", "The magnetic orders were compared without spin–orbit coupling, which is strong on Ru, and can change which is lowest.", "r²SCAN can choose the wrong magnetic order, or give one to a crystal that really has none."], "caution": "The crystal's structure or ground state is in some doubt; see the notes after the results.", "structure": {"cell": {"a": 9.194, "c": 6.145}, "sites": [["Ac", "8h", 0.1066, 0.315, 0], ["Ru", "4e", 0, 0, 0.321], ["O", "4d", 0, 0.5, 0.25], ["O", "16i", 0.0912, 0.8182, 0.2487]], "relaxed_in": "r²SCAN", "starting_structure": "a guess, made by putting other elements into another crystal's structure, and relaxing or resizing it with learned potentials"}, "values": {"refractive_index_at_long_wavelengths": 2.34, "electronic_permittivity": 5.47, "refractive_index_at_589_nm": 2.55, "refractive_index_at_589_nm_by_polarisation": {"across c": 2.46, "along c": 2.74}, "birefringence_at_long_wavelengths": 0.139, "birefringence_at_589_nm": 0.281, "abbe_number": null, "onset_of_direct_absorption_at_1_per_μm_eV": 2.53, "onset_above_band_gap_eV": 0.16, "onset_of_direct_absorption_at_10_per_μm_eV": 3.08, "direct_absorption_at_589_nm_per_μm": 0, "efficiency_of_an_ideal_solar_cell_0.5_μm_thick_by_direct_absorption_percent": 11.0}, "ground_state": {"method": "r²SCAN", "program": "dft", "energy_above_hull_meV_per_atom": 0, "magnetic_order": "antiferromagnetic"}, "notes_on_the_results": {"notes": ["Every transition is moved up by 1.17 eV, which makes the least direct gap 2.49 eV, as in HSE06. The band gap in HSE06 is 2.37 eV, and without phonons nothing is absorbed between the two.", "The transition across r²SCAN's least direct gap is forbidden or nearly so: its Kane energy 2|p|²/m is under 0.01 eV. The first transition at that point whose mean Kane energy is 1 eV or more lies 0.65 eV higher.", "The polarisations' onsets lie close together: their spread, from where one reaches 1 per μm to where all do, is 0.07 eV.", "Up to 9 eV, the mean ε₂, smoothed by 0.1 eV, has 5 peaks, of which the lowest in energy and the most prominent are 7.5 at 3.2 eV, 3.2 at 6.0 eV, 4.0 at 7.3 eV and 4.9 at 8.3 eV.", "The mean index rises by 0.3397 from 656 to 486 nm, for an Abbe number of 4.6, which doesn't count, since the crystal absorbs at or near those wavelengths.", "Sunlight (AM1.5G) offers 7.8 mA/cm² above the band gap of 2.37 eV, of which a film 500 nm thick on a mirror, with no reflection at its front, absorbs 5.8 by direct transitions. With only the radiative loss of a perfect absorber with that gap, a film's efficiency would be 11.0%.", "The remaining notes are on the crystal's structure and ground state.", "Without a U, the gap in r²SCAN of a compound with moments on an open d shell can be several times too narrow."]}, "run_times": {"this_property": ["HSE06 single point (32 atoms, 8 k-points, spin-polarised): 51 s on 32 vCPUs (Intel Xeon).", "r²SCAN single point with independent-particle optics, 2 runs (32 atoms, 80 k-points, spin-polarised): 68 s (1 k-point for the optics, 159 empty bands) and 51 min (222 empty bands, k·p interpolation between the k-points) on 16 vCPUs (AMD EPYC).", "Together these used 14 vCPU-hours."]}}